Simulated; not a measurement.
{"formula": "CaFeTeO6", "space_group": "P312", "property": "relaxed structure and formation energy", "method": {"name": "r²SCAN+U (U = 2.5 eV on Fe)", "program": "dft", "known_error": "On oxides and halides with a U in our tests, it missed measured formation enthalpies by 0.03 eV per atom and volumes by 1% on average. Its competing phases and elements may have used any of our builds. Put on one zero, their energies agreed within 0.13 meV per atom in nine of ten, but about one magnetic run in fifty ended in another state."}, "notes": ["A learned potential took the relaxation's first steps, and DFT finished it. No distortion of lower symmetry was looked for, except any that an order of spins or orbitals brings, so the crystal may be unstable against one.", "The values with spin–orbit coupling rest on a further run, with no atom moved and the spins started along c. All the others leave it out.", "The hull is built from a list of measured and predicted phases of these elements, in the same method. Most of those were relaxed by a learned potential and then loosely by DFT, which in a few left the potential's cell as it was.", "The energies of the metals with a U, and of O₂, F₂ and Cl₂, each have a shift that is fitted to measured formation enthalpies.", "The formation energy is relative to fcc Ca, Fe's fitted energy, trigonal Te and O₂'s fitted energy.", "In our tests on oxides, the gap in r²SCAN with a U missed measured ones by 0.5 eV on average, and was about as often too wide as too narrow.", "r²SCAN+U can choose the wrong magnetic order, or give one to a crystal that really has none."], "caution": "Some of these results are doubtful; see the notes after them.", "values": {"formation_energy_eV_per_atom": -1.82, "energy_above_hull_meV_per_atom": 33, "band_gap_eV": 0.49, "gap_is_direct": false, "least_direct_gap_eV": 0.63, "density_g_per_cm3": 4.65, "volume_Å3_per_atom": 12.67, "magnetic_order": "ferromagnetic", "kind_of_order_is_decided_in_this_method": false, "net_moment_μB_per_formula_unit": 4.0, "formation_energy_with_spin_orbit_eV_per_atom": -1.812, "band_gap_with_spin_orbit_eV": 0.49, "dimensions_of_bonding": 3, "is_polar": false, "nearest_neighbours_Å": {"Te–O": 1.93, "Fe–O": 1.95, "Ca–O": 2.39}, "neighbours": {"Ca": "6 O at 2.39 Å [CaO₆ octahedron, angles 87 to 93°]", "Fe": "6 O at 1.95 Å [FeO₆ octahedron, angles 80 to 95°]", "Te": "6 O at 1.93 Å [TeO₆ octahedron, angles 81 to 95°]", "O": "1 Te at 1.93 Å, 1 Fe at 1.95 Å (Te–O–Fe 99°) and 1 Ca at 2.39 Å"}, "shortest_distances_of_other_pairs_Å": {"Ca–Fe": 3.88}, "lowest_mixture_of_other_formulas": [{"formula": "Ca5Te3O14", "space_group": "Cmce", "share_of_atoms": 0.489, "formation_energy_eV_per_atom": -2.365, "structure_is_from": "the Materials Project"}, {"formula": "Fe2TeO6", "space_group": "P4_2/mnm", "share_of_atoms": 0.4, "formation_energy_eV_per_atom": -1.507, "structure_is_from": "the Materials Project"}, {"formula": "Fe2O3", "space_group": "R-3c", "share_of_atoms": 0.056, "formation_energy_eV_per_atom": -1.703, "structure_is_from": "the Materials Project"}, {"formula": "O2", "share_of_atoms": 0.056}], "energy_above_that_mixture_meV_per_atom": 33}, "structure": {"cell": {"a": 5.108, "c": 5.048}, "sites": [["Ca", "1a", 0, 0, 0], ["Fe", "1d", "1/3", "2/3", 0.5], ["Te", "1f", "2/3", "1/3", 0.5], ["O", "6l", 0.3739, 0.0032, 0.7125]], "relaxed_in": "r²SCAN+U (U = 2.5 eV on Fe)", "before_relaxation": {"source": "a calculated one, made by putting other elements into a structure from the Materials Project or the Crystallography Open Database and relaxing it with the learned potential PET-OMat", "space_group": "P312", "cell": {"a": 5.186, "c": 5.094}, "sites": [["Ca", "1a", 0, 0, 0], ["Fe", "1d", "1/3", "2/3", 0.5], ["Te", "1f", "2/3", "1/3", 0.5], ["O", "6l", 0.3757, 0.0055, 0.714]]}}, "notes_on_the_results": {"notes": ["Through its 6 O, Ca shares corners with 6 Fe and 6 Te. Through its 6 O, Fe shares edges with 3 Te, and corners with 6 Ca. Through its 6 O, Te shares edges with 3 Fe, and corners with 6 Ca.", "Another structure of this formula, one from Alexandria in space group P-31c, lies 11 meV per atom above the crystal.", "The magnetic order is undecided, since the lowest states are too close to rank with confidence.", "A distortion to a lower symmetry strains the crystal by up to 2.7% and shifts atoms by up to 0.07 Å, which is averaged out in the structure that is given. Before that averaging, Fe has 6 O (2 at 1.88, 2 at 1.89 and 2 at 2.07 Å).", "Occupations of the d shells' natural orbitals, out of 1 for each spin, with U = 2.5 eV on Fe: Fe, majority 1.00 × 2, 0.99 × 2, 0.72 and minority 0.37, 0.31, 0.15, 0.13, 0.11.", "The electrons with a U may settle in several states, and this is the lowest that a search found in this cell.", "The band gap is indirect, from A to L. Both edges of the gap belong to the majority spin. The least direct gap within one spin lies at L."]}, "run_times": {"relaxation_and_ground_state": ["The learned potential PET-OMat, first guess at the structure, which DFT may not use (9 atoms): 8 s on 4 vCPUs (AMD EPYC).", "r²SCAN+U single point, 44 runs: from 7 s (9 atoms, 192 k-points, spin-polarised, light settings) to 13 min (36 atoms, 96 k-points, spin-polarised) on 4 vCPUs, summing to 36 min.", "r²SCAN+U single point, 3 runs (spin-polarised, light settings): from 12 s (18 atoms, 96 k-points) to 23 s (36 atoms, 40 k-points) on 16 vCPUs (AMD EPYC), summing to 50 s.", "r²SCAN+U search for the lowest filling of the orbitals, 4 runs (9 atoms, 3×3×3 k-mesh, spin-polarised, light settings): 8 to 42 s each on 4 vCPUs, summing to 81 s.", "r²SCAN+U relaxation, 4 runs (9 atoms, spin-polarised): from 19 s (96 k-points, 6 steps) to 2.2 min (180 k-points, 11 steps) on 4 vCPUs, summing to 4.5 min.", "r²SCAN+U relaxation, 3 runs (spin-polarised): from 12 s (9 atoms, 360 k-points, 2 steps) to 42 s (36 atoms, 42 k-points, 5 steps) on 16 vCPUs (AMD EPYC), summing to 67 s.", "r²SCAN+U relaxation (18 atoms, 192 k-points, spin-polarised, 3 steps): 4 s on one H100 GPU.", "r²SCAN+U single point (9 atoms, 6×6×6 k-mesh, light settings): 9 s on 4 vCPUs (AMD EPYC 9R45).", "r²SCAN+U single point with band energies, 3 runs (9 atoms, spin-polarised): from 27 s (5×5×5 k-mesh, bands at 17 k-points) to 2.8 min (360 k-points, bands at 297 k-points) on 4 vCPUs, summing to 3.9 min.", "r²SCAN+U+SOC single point with band energies (9 atoms, 5×5×5 k-mesh, bands at 17 k-points): 76 s on 16 vCPUs (AMD EPYC).", "Together these used 3.9 vCPU-hours and 4 s of an H100."]}}